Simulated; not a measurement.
{"formula": "Al2Sn2S5", "space_group": "Pna2_1", "property": "relaxed structure and formation energy", "method": {"name": "r²SCAN", "program": "dft", "known_error": "On compounds other than oxides and halides in our tests, it missed measured formation enthalpies by 0.06 eV per atom and volumes by 1.6% on average. Its competing phases and elements may have used any of our builds. Put on one zero, their energies agreed within 0.13 meV per atom in nine of ten, but about one magnetic run in fifty ended in another state."}, "notes": ["A learned potential took the relaxation's first steps, and DFT finished it. No distortion of lower symmetry was looked for, except any that an order of spins or orbitals brings, so the crystal may be unstable against one.", "The values with spin–orbit coupling rest on a further run, with no atom moved. All the others leave it out.", "The hull is built from a list of measured and predicted phases of these elements, in the same method. Most of those were relaxed by a learned potential and then loosely by DFT, which in a few left the potential's cell as it was.", "A label such as Al1 counts that element's sites, in the structure's order.", "The formation energy is relative to fcc Al, grey Sn and orthorhombic S₈.", "The gap in r²SCAN is typically 20 to 30% too narrow, by our tests."], "values": {"formation_energy_eV_per_atom": -0.928, "energy_above_hull_meV_per_atom": 0, "cohesive_energy_eV_per_atom": 4.09, "band_gap_eV": 2.06, "gap_is_direct": false, "least_direct_gap_eV": 2.13, "density_g_per_cm3": 3.44, "volume_Å3_per_atom": 24.21, "magnetic_order": "none", "formation_energy_with_spin_orbit_eV_per_atom": -0.923, "band_gap_with_spin_orbit_eV": 2.01, "least_direct_gap_with_spin_orbit_eV": 2.08, "dimensions_of_bonding": 3, "is_polar": true, "nearest_neighbours_Å": {"Al–S": 2.23, "Sn–S": 2.63}, "neighbours": {"Al1 and Al2": "4 S at 2.23 to 2.28 Å [AlS₄ tetrahedron, angles 101 to 117°]", "Sn1": "4 S at 2.64 to 3.11 Å [SnS₄, all to one side, with angles of 78 to 158°; 1 more S at 3.39 Å]", "Sn2": "4 S (3 at 2.63 to 2.72 and 1 at 3.15 Å) [SnS₄, all to one side, with angles of 74 to 159°; 2 more S at 3.59 to 3.60 Å]", "S1": "1 Al at 2.27 Å and 3 Sn (1 at 2.64, 1 at 2.72 and 1 at 3.15 Å)", "S2": "1 Al at 2.27 Å and 2 Sn at 2.63 and 2.65 Å", "S3 and S4": "2 Al at 2.26 to 2.28 Å (111 to 114° apart) and 1 Sn at 2.67 to 2.79 Å", "S5": "2 Al at 2.23 and 2.24 Å (111° apart) and 1 Sn at 3.11 Å"}, "shortest_distances_of_other_pairs_Å": {"Al–Sn": 3.54, "Sn–Sn": 3.57, "Al–Al": 3.69}, "lowest_mixture_of_other_formulas": [{"formula": "Al4SnS7", "space_group": "Pc", "share_of_atoms": 0.667, "formation_energy_eV_per_atom": -1.135, "structure_is_by_analogy": true}, {"formula": "SnS", "space_group": "Pnma", "share_of_atoms": 0.333, "formation_energy_eV_per_atom": -0.488, "structure_is_from": "the Materials Project"}], "energy_above_that_mixture_meV_per_atom": -9}, "structure": {"cell": {"a": 12.573, "b": 6.327, "c": 10.958}, "sites": [["Al", "4a", 0.1815, 0.1502, 0], ["Al", "4a", 0.2321, 0.6463, 0.1668], ["Sn", "4a", 0.0157, 0.4496, 0.5245], ["Sn", "4a", 0.039, 0.0475, 0.298], ["S", "4a", 0.0084, 0.1409, 0.0586], ["S", "4a", 0.0634, 0.6456, 0.2419], ["S", "4a", 0.172, 0.986, 0.8151], ["S", "4a", 0.2133, 0.4847, 0.6381], ["S", "4a", 0.2269, 0.4893, 0.9837]], "relaxed_in": "r²SCAN", "before_relaxation": {"source": "a guess, made by putting other elements into another crystal's structure, and relaxing or resizing it with learned potentials", "space_group": "Pna2_1", "cell": {"a": 12.593, "b": 6.333, "c": 10.988}, "sites": [["Al", "4a", 0.182, 0.1503, 0], ["Al", "4a", 0.2315, 0.649, 0.1674], ["Sn", "4a", 0.0139, 0.4499, 0.5231], ["Sn", "4a", 0.0374, 0.0487, 0.2972], ["S", "4a", 0.0084, 0.1419, 0.0573], ["S", "4a", 0.0626, 0.6486, 0.2411], ["S", "4a", 0.1737, 0.9855, 0.8154], ["S", "4a", 0.2134, 0.4862, 0.6381], ["S", "4a", 0.2249, 0.4912, 0.9848]]}}, "notes_on_the_results": {"notes": ["Through its 4 S, Al1 shares edges with 2 Sn, and corners with 3 Al (Al–S–Al 111 to 114°) and 2 Sn. Through its 4 S, Al2 shares an edge with 1 Sn, and corners with 3 Al (Al–S–Al 111 to 114°) and 3 Sn. Through its 4 S, Sn1 shares edges with 2 Al, and corners with 2 Al and 3 Sn (Sn–S–Sn 103 to 113°). Through its 4 S, Sn2 shares an edge with 1 Al, and corners with 3 Al and 5 Sn (Sn–S–Sn 103 to 145°).", "Learned potentials relaxed some other structures of this formula and put them higher, and DFT didn't calculate them. The nearest is in space group C2/c, and is estimated to lie about 95 meV per atom higher.", "The relaxed crystal is itself among the listed phases, one built by analogy with a form of Ga₂Sn₂S₅.", "No moments survive from a start with parallel spins.", "The band gap is indirect, from a point near k = (0, 0.2, 0) to a point near k = (0.33, 0.33, 0). At their nearest, the two edges' k-points lie 0.21 Å⁻¹ apart. The least direct gap lies at a point near k = (0, 0.27, 0). Here k is in the reciprocal axes of the conventional cell."]}, "run_times": {"relaxation_and_ground_state": ["The learned potential PET-MAD, first guess at the structure, which DFT may not use (36 atoms): 11 s on 4 vCPUs (Intel Xeon).", "r²SCAN single point, 2 runs (36 atoms): 19 s (12 k-points, spin-polarised) and 26 s (54 k-points) on 16 vCPUs (AMD EPYC).", "r²SCAN single point (36 atoms, 8 k-points): 32 s on 4 vCPUs (AMD EPYC).", "r²SCAN relaxation (36 atoms, 12 k-points, 6 steps): 22 s on 16 vCPUs (AMD EPYC).", "r²SCAN single point with band energies, 3 runs (36 atoms, 12 k-points): from 29 s (bands at 17 k-points) to 48 s (bands at 40 k-points) on 16 vCPUs (AMD EPYC), summing to 1.8 min.", "r²SCAN+SOC single point with band energies (36 atoms, 8 k-points, bands at 17 k-points): 65 s on 16 vCPUs (AMD EPYC).", "Together these used 67 vCPU-minutes."]}}